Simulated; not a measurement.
{"formula": "Zn2NiPaO6", "space_group": "C2/c", "property": "plasma frequency and Fermi velocity", "method": {"name": "r²SCAN+U (U = 2.4 eV on Ni)", "program": "The DFT code and BoltzTraP2 26.3.1", "known_error": "In our tests on 28 metals, its plasma frequencies missed the measured ones by 13% in the median and were mostly too high, most of all in the magnets Fe and FeSn, at 1.7 and 2.6 times the measured."}, "notes": ["BoltzTraP2 interpolated the bands from 710 irreducible k-points. The sums over the Fermi surface are at 300 K, without spin–orbit coupling. The plasma frequency is Drude's, unscreened. All electrons are taken to have one mean free path λ, which isn't calculated. Correlations that make electrons heavier are left out.", "In reality an actinide's 5f bands are much changed by spin–orbit coupling and by correlation, which are left out, so these figures are only a rough guide wherever those bands reach the Fermi level.", "These figures depend on the U, and this method can leave a real Mott insulator metallic.", "These are the figures of the magnetic order that is given, and can change much with that order.", "The remaining notes are on the crystal's structure and ground state.", "Few compounds of Pa have been made, so a missing competing phase is likelier than usual.", "r²SCAN+U can choose the wrong magnetic order, or give one to a crystal that really has none."], "caution": "Some of these results are doubtful; see the notes after them.", "values": {"plasma_frequency_eV": 0.35, "rms_fermi_velocity_1e5_m_per_s": 1.08, "resistivity_times_mean_free_path_1e-16_ohm_m2": 510, "lowest_plasma_frequency_eV": 0.26, "highest_plasma_frequency_eV": 0.41, "resistivity_times_mean_free_path_along_best_axis_1e-16_ohm_m2": 421, "resistivity_times_mean_free_path_along_worst_axis_1e-16_ohm_m2": 756, "spin_polarisation_of_current_percent": 100}, "structure": {"cell": {"a": 10.467, "b": 9.084, "c": 5.293, "beta": 103.77}, "sites": [["Zn", "8f", 0.2101, 0.0996, 0.3326], ["Ni", "4e", 0, 0.4143, 0.25], ["Pa", "4e", 0, 0.7868, 0.25], ["O", "8f", 0.0989, 0.4154, 0.6017], ["O", "8f", 0.1127, 0.2615, 0.1318], ["O", "8f", 0.1361, 0.0719, 0.6287]], "relaxed_in": "r²SCAN+U (U = 2.4 eV on Ni)", "starting_structure": "a calculated one from the Alexandria database"}, "ground_state": {"method": "r²SCAN+U", "program": "dft", "energy_above_hull_meV_per_atom": 108, "magnetic_order": "ferromagnetic", "kind_of_order_is_decided_in_this_method": false}, "notes_on_the_results": {"notes": ["The plasma frequency is 0.41 eV at 20° from [101], 0.36 along b and 0.26 at 17° from [10−1], with a root mean square of 0.35.", "The resistivity times λ is 421 × 10⁻¹⁶ Ω m² along b, 458 at 15° from [101] and 756 at 22° from [10−1], with a harmonic mean of 510.", "The mean plasma frequency is 0.35 eV for the majority spin and 0.01 eV for the minority spin, which add in squares. In these sums the two spins have 0.05 and 0.00 states per eV and atom. With one relaxation time, the current's spin polarisation is 100%, in favour of the majority spin.", "In this method it has few carriers, whose number rests on a slight overlap of the bands, so these figures are only rough.", "The remaining notes are on the crystal's structure and ground state.", "The magnetic order is undecided, since the lowest states are too close to rank with confidence.", "The gap depends on the order: in r²SCAN+U and on the same k-points, another state, with opposed spins and no net moment, has a gap of 0.21 eV.", "The crystal comes out as a metal with its U, which suits insulators: a U favours moments, and an order of charges or orbitals that would open a gap can be missed.", "Spin–orbit coupling takes the ground state's density of states at the Fermi level from 0.06 to 0.13 per eV per atom."]}, "run_times": {"this_property": ["r²SCAN+U single point with band energies, 6 runs (20 atoms, 384 k-points, spin-polarised): from 2.9 min (bands at 97 k-points) to 5.2 min (bands at 320 k-points) on 16 vCPUs (Intel Xeon), summing to 24 min.", "BoltzTraP2, band interpolation and Boltzmann transport, 3 runs (20 atoms, 7 bands): from 3 s (97 irreducible k-points) to 4 s (710 irreducible k-points) on 4 vCPUs (Intel Xeon), summing to 10 s.", "Together these used 6.4 vCPU-hours."]}}